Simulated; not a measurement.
{"formula": "AlN", "space_group": "P6_3mc", "property": "the thermal expansion, the Grüneisen parameter, and the volume and bulk modulus when warm", "method": {"name": "quasi-harmonic phonons, starting from the crystal as relaxed in r²SCAN", "program": "The DFT code; the learned potential PET-OMAD; the learned potential PET-MAD; the learned potential PET-OMat", "settings": {"functional": "r2SCAN", "axes": true}, "run_in": "r²SCAN", "by_quantity": ["bulk modulus: r²SCAN, Reuss's bound at 300 K", "Grüneisen parameter: r²SCAN, quasi-harmonic to first order, at 300 K", "heat capacity: r²SCAN, quasi-harmonic to first order, at constant pressure, with the electrons' part, if any, at 300 K", "linear thermal expansion: r²SCAN, quasi-harmonic to first order, at 300 K; a mean over directions", "mean linear thermal expansion: r²SCAN, quasi-harmonic to first order; a mean over directions"], "in_general": "Phonons at a few wavevectors are calculated with the crystal pulled and pushed, after relaxing it in the chosen functional. Grüneisen's relation gives the expansion, at the volume of 0 K. Further anharmonicity and magnetic disorder are left out. For 50 simple crystals at 300 K, PBEsol and r²SCAN were typically 5–10% off measurement, and one time in ten a quarter off (Adachi, 2009; Corruccini and Gniewek, 1961; others). The DFT code gives the forces and stresses. Our own scripts take the compliance and the phonons by finite differences, and sum over the modes. Learned potentials, on structures that they relaxed, usually guide the choice of wavevectors and swelling.", "caveats": ["Learned potentials only chose its wavevectors and screened its stability.", "This first-order formula was chosen here over the full quasi-harmonic one because it matched measured expansions better, and this crystal may have been among those compared."]}, "caution": "Some of these results are doubtful; see the notes after them.", "structure": {"cell": {"a": 3.107, "c": 4.978}, "sites": [["Al", "2b", "1/3", "2/3", 0], ["N", "2b", "1/3", "2/3", 0.3816]], "relaxed_in": "r²SCAN", "starting_structure": "a measured one from the Crystallography Open Database"}, "values": {"mean_linear_thermal_expansion_at_300_K_by_r²SCAN_in_10⁻⁶/K": 3.0, "mean_linear_thermal_expansion_from_300_to_1000_K_by_r²SCAN_in_10⁻⁶/K": 4.9, "mean_Grüneisen_parameter_at_300_K_by_r²SCAN": 0.77, "thermal_pressure_coefficient_at_300_K_by_r²SCAN_in_MPa/K": 1.84, "Reuss_bulk_modulus_at_300_K_by_r²SCAN_in_GPa": "204.2 (and 210.1 at 0 K without vibrations)", "heat_capacity_at_constant_pressure_at_300_K_by_r²SCAN_in_J/(K·mol_of_atoms)": 15.1, "volume_at_300_K_with_vibrations_by_r²SCAN_in_Å³_per_atom": "10.5 (and 10.40 without them)", "mean_linear_thermal_expansion_at_300_K_in_the_full_quasi-harmonic_approximation_by_r²SCAN_in_10⁻⁶/K": 3.0, "share_of_the_positive_part_of_the_expansion_at_300_K_that_modes_with_a_negative_Grüneisen_parameter_cancel_by_r²SCAN_in_%": 2, "thermal_expansion_along_a_at_300_K_by_r²SCAN_in_10⁻⁶/K": 3.2, "thermal_expansion_along_b_at_300_K_by_r²SCAN_in_10⁻⁶/K": 3.2, "thermal_expansion_along_c_at_300_K_by_r²SCAN_in_10⁻⁶/K": 2.7, "lowest_thermal_expansion_in_any_direction_at_300_K_by_r²SCAN_in_10⁻⁶/K": 2.7, "highest_thermal_expansion_in_any_direction_at_300_K_by_r²SCAN_in_10⁻⁶/K": 3.2}, "notes_on_the_results": {"notes": ["Thermal expansion, quasi-harmonic to first order, in the DFT code with r²SCAN. The phonons are frozen waves at 4 special wavevectors, in supercells of up to 16 atoms, with the crystal pulled and pushed by up to 0.8%. As a check, another set that samples the zone more coarsely (4 special wavevectors, in supercells of up to 16 atoms) gives a mean coefficient of 3.1 × 10⁻⁶/K and a mean Grüneisen parameter of 0.80. Along an axis the two sets differ by up to 0.2. Both sets were chosen by the learned potentials PET-OMAD and PET-MAD, which give 3.6 and 3.9 × 10⁻⁶/K for the mean coefficient, on structures that the potentials relaxed and DFT didn't.", "At 300 K the mean linear coefficient is 3.0 × 10⁻⁶/K: 3.2 across c and 2.7 along c. The mean coefficient is 0.2 at 100 K, 1.5 at 200 K, 4.0 at 400 K, 4.6 at 500 K, 5.2 at 700 K, 5.6 at 1000 K and 5.8 at 1300 K, and averages 4.9 from 300 to 1000 K. The modes and the stiffness are kept as at 0 K, so a real crystal's coefficient usually rises further when hot.", "At 300 K the coefficient is the mean Grüneisen parameter, 0.77, times the heat capacity, 2.38 J/(K cm³), over three times the bulk modulus, 204.8 GPa by Reuss's bound, all at the volume that zero-point motion gives at 0 K. The first two multiply to the thermal pressure coefficient, by which the pressure rises at fixed volume: 1.84 MPa/K. The full quasi-harmonic approximation, which lets the crystal soften as it swells and here, as a simplification, takes each frequency as a straight line in the strain, gives 3.0 × 10⁻⁶/K, and in insulators tends to overshoot.", "The lowest third of the modes, at 289 cm⁻¹ on average and with 76% of their kinetic energy on Al, have a Grüneisen parameter of 0.25, and add 0.5 × 10⁻⁶/K to the mean coefficient. For the middle third (566 cm⁻¹, 56% on Al) those are 1.17 and 1.4, and for the highest (726 cm⁻¹, 81% on N) 1.33 and 1.1. In the coarser set of wavevectors the parameters differ from these by up to 0.04, and the frequencies by up to 4%. Modes with a negative Grüneisen parameter cancel 2% of what the rest adds. In the coarser set that share is 2%.", "If the cell were held, the thermal pressure would grow by 1.96 across c and 1.65 along c, in MPa/K. The compliances that turn that into strain, at the volume of 0 K, are S₁₁ + S₁₂ = 2.08, S₁₃ = −0.56 and S₃₃ = 2.94 per TPa.", "Zero-point motion changes the static crystal's volume by +0.81%, and warming to 300 K by a further +0.09%, which makes 10.50 Å³ per atom. That takes the bulk modulus from the static crystal's 210.1 GPa to 204.2. The heat capacity at 300 K is 15.0 J/(K·mol of atoms) at constant volume, and 15.1 at constant pressure.", "The calculated modes' frequencies follow, in cm⁻¹ at the volume of 0 K, with each one's Grüneisen parameter under an even pressure in brackets. At q = (0, 0, 1/4), which stands for 6.2% of the zone: 2 × 100 (0.18), 183 (1.11), 2 × 233 (0.07), 488 (1.03), 2 × 657 (1.61), 2 × 667 (1.48), 775 (1.02), 878 (1.00). At q = (1/4, 0, 1/4), which stands for 37.5% of the zone: 199 (−0.10), 203 (0.03), 297 (0.20), 364 (1.04), 371 (0.61), 477 (1.03), 637 (1.45), 657 (1.61), 668 (1.56), 680 (1.42), 758 (1.11), 855 (1.06). At q = (1/2, 0, 1/4), which stands for 18.8% of the zone: 261 (−0.09), 280 (−0.03), 342 (0.21), 354 (0.44), 549 (0.87), 556 (1.24), 639 (1.47), 658 (1.61), 669 (1.65), 680 (1.29), 736 (1.22), 748 (1.08). At q = (1/4, 1/4, 1/4), which stands for 37.5% of the zone: 262 (−0.13), 331 (0.44), 360 (0.34), 408 (0.59), 482 (1.00), 532 (1.03), 629 (1.57), 651 (1.39), 687 (1.45), 695 (1.50), 720 (1.27), 772 (1.12). Here q is in the reciprocal axes of the conventional cell.", "In DFT the crystal is stable at the wavevectors that were calculated, near the volume that zero-point motion gives it, and hasn't been tested elsewhere. It is stable throughout the zone in the learned potentials PET-OMAD, PET-MAD and PET-OMat, on structures that the potentials relaxed and DFT didn't. Left out are defects, melting and other changes of phase, and any anharmonicity beyond the modes' shift with strain."]}, "run_times": {"this_calculation": ["The learned potential PET-OMAD, relaxation, and quasi-harmonic phonons in supercells (4-atom unit cell): 74 s on 4 vCPUs (AMD EPYC).", "The learned potential PET-MAD, relaxation, and quasi-harmonic phonons in supercells (4-atom unit cell): 98 s on 4 vCPUs (AMD EPYC).", "The learned potential PET-OMat, relaxation, and quasi-harmonic phonons in supercells (4-atom unit cell): 61 s on 4 vCPUs (AMD EPYC).", "r²SCAN single point, 148 runs: from 3 s (4 atoms, 700 k-points) to 41 s (16 atoms, 64 k-points) on 4 vCPUs, summing to 52 min.", "Together these used 3.7 vCPU-hours."]}}